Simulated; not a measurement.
{"material": "amorphous SiO₂/largely crystalline HfO₂ with an oxide layer of 75% Lu and 25% Zr", "family": "dipole layers between amorphous silica and largely crystalline hafnia", "design": {"dopant": "Lu", "codopant": "Zr", "share": 25}, "added_cations_1e14_per_cm2": {"Lu": 5.44, "Zr": 1.81}, "method": "Learned potentials made this structure. NEP89 quenched the two films, and PET-MAD relaxed them, and then, with every mass set to 25 u, melted the middle of the stack at 5000 K, held it at 3200 K for 4.5 ps, cooled it to 1400 K in 9 ps and then to 100 K, and relaxed it. r²SCAN at 500 eV (PAW, Γ point, dipole correction) then relaxed it for up to 12 steps, towards 0.12 eV/Å. Atoms tagged 0 stayed where the potentials put them, and those tagged 2 moved as one body. The undoped stacks' and crystalline oxides' values were calculated beforehand in the DFT code, with the same PAW files. A threshold shift is the vacuum step of a blank, which is the same stack with a layer of HfO₂, less this stack's.", "check_against_measurements": "This method missed its check: for six elements, differences between mean shifts were 0.32 V off, where 0.25 was allowed and predicting no change gives 0.44. That supports a large change's direction, and not its size. The other quantities are unchecked. No measured shift was compared for Lu. No measured shift was compared for Zr.", "limits": "There is no silicon channel, gate metal or fixed charge, and the layer was put at the interface by hand. The potentials have no explicit long-range electrostatics. PET-MAD's energies favour large dipoles more than r²SCAN's do, so it probably exaggerates differences between layers. The slab's free faces can set its gap. The melt's height is fixed by an assumed volume for each oxide, which the added thickness mostly repeats.", "note": "This is one small glass. Its step scatters from glass to glass by 0.6 to 1.2 V, depending on the layer, so only the mean of many is a prediction. A state's shares are as the DFT code divides it among the atoms, and another division would give other shares.", "zero_of_the_shifts": "The blank only adds HfO₂ to HfO₂, which should shift nothing, yet its vacuum step lies 0.26 ± 0.05 V from that of the stack with no layer, for an unknown cause. So the zero of these shifts is unsure by about that much, and those from the blank were mostly more negative than the measured ones. This layer's mean shift is negative from the blank and positive from the stack with no layer, so the calculation doesn't show which way it moves a threshold.", "threshold_shift_of_all_cells_V": {"mean": -0.255, "standard_error": 0.071, "cells": 127, "mean_from_the_stack_with_no_layer": 0.009}, "r2SCAN": {"vacuum_step_hafnia_less_silica_eV": -2.922, "slab_gap_eV": 2.931, "highest_filled_state_shares": {"Si": 0.04, "O": 0.96, "Hf": 0.0, "Lu": 0.0, "Zr": 0.0}, "lowest_empty_state_shares": {"Si": 0.0, "O": 0.39, "Hf": 0.61, "Lu": 0.0, "Zr": 0.0}, "threshold_shift_V": 1.518, "largest_force_left_eV_per_angstrom": 0.118, "dopants": {"Lu": {"effective_coordination_number": 5.17, "oxygen_bond_angstrom": 2.212, "share_of_its_oxygens_on_Si": 0.5, "share_of_its_oxygens_on_Hf": 0.42}, "Zr": {"effective_coordination_number": 5.77, "oxygen_bond_angstrom": 2.09, "share_of_its_oxygens_on_Si": 0.0, "share_of_its_oxygens_on_Hf": 0.73}}, "Si_O_Si_bridges": 41, "oxygens_on_one_Si": 14, "O_O_bonds": 0}, "structure_from_the_learned_potentials": {"cell_angstrom": [10.5, 10.5, 29.0], "elements": "Si O Si O O Si Si O Si O O O O Si O Si O O O O Si O Si O O Si Si Si O O O O Si O O Si O O O Si O O O Si O Si O O O O O O O Si Si O O O O O O O Si Si Si O Si O O Si O O O Hf O O O Hf Hf O Hf O O O O O O O O O O Hf O O O Hf O O O Hf O O O O O Hf O O O Hf O Hf O Hf Hf O Hf O O O O O Hf Hf O Hf Hf O O O Hf O Hf Hf O O Hf O O O Hf O Hf Hf O Lu Zr Zr O O Lu Lu O O Lu O O O O Lu Lu O O O O", "tags": "000011000110111111111010000111101010110101001101010011001110000000001100122111212212122122211111112122112221221221221211122211112212211221222111111111111111111111111", "positions_angstrom": [[4.75, 7.036, 8.609], [2.42, 5.132, 5.863], [0.911, 1.338, 6.128], [9.968, 1.146, 5.359], [8.014, 0.754, 12.461], [8.003, 6.348, 8.977], [4.015, 5.354, 6.24], [6.361, 6.863, 8.819], [9.177, 10.267, 5.792], [0.427, 9.979, 11.766], [5.579, 0.09, 11.683], [8.077, 5.046, 7.961], [9.722, 5.943, 12.361], [4.197, 0.392, 10.89], [8.001, 5.591, 10.436], [0.763, 10.463, 10.276], [1.442, 1.472, 10.399], [5.17, 9.687, 15.086], [4.5, 0.691, 9.315], [1.202, 9.466, 9.115], [1.533, 4.763, 9.306], [4.184, 5.686, 7.849], [2.968, 7.978, 11.054], [8.884, 2.545, 8.073], [4.571, 6.675, 5.452], [6.017, 2.934, 6.216], [1.333, 4.062, 6.456], [6.728, 1.248, 11.534], [1.391, 7.651, 10.602], [4.728, 8.58, 17.506], [3.224, 9.602, 11.04], [9.097, 10.41, 7.432], [9.368, 5.006, 11.056], [2.568, 8.235, 5.472], [3.627, 1.765, 11.554], [8.727, 3.839, 7.1], [7.089, 0.763, 15.823], [6.936, 1.316, 9.876], [7.56, 3.459, 6.011], [5.358, 8.287, 15.956], [10.188, 4.301, 6.463], [6.186, 2.665, 12.105], [1.618, 2.688, 5.622], [0.97, 7.788, 8.824], [1.655, 6.28, 8.697], [5.428, 0.745, 15.502], [4.386, 8.223, 7.548], [9.049, 3.543, 11.737], [6.209, 0.022, 7.467], [9.762, 0.662, 9.854], [0.701, 8.116, 7.29], [10.209, 9.089, 5.271], [0.045, 4.695, 9.971], [2.287, 2.625, 11.286], [6.171, 10.5, 5.837], [0.667, 1.459, 7.727], [9.364, 7.278, 8.999], [2.485, 4.018, 10.428], [4.031, 7.303, 10.039], [5.818, 1.536, 5.376], [7.659, 10.104, 5.262], [1.819, 3.884, 7.978], [4.148, 8.184, 5.926], [5.887, 1.155, 8.577], [1.2, 8.951, 5.986], [4.926, 4.071, 5.823], [9.696, 1.158, 8.318], [5.078, 9.391, 5.336], [4.364, 4.278, 13.506], [5.595, 3.241, 13.562], [1.77, 10.483, 5.997], [5.759, 2.565, 7.786], [3.927, 5.821, 18.441], [4.333, 2.515, 23.314], [0.332, 9.519, 21.726], [9.322, 4.247, 19.974], [9.905, 4.533, 15.532], [5.671, 9.436, 19.488], [6.999, 7.765, 22.211], [1.523, 7.769, 20.079], [4.335, 6.014, 23.313], [3.19, 0.766, 23.736], [4.549, 1.062, 16.803], [5.632, 7.764, 23.684], [9.328, 5.767, 17.924], [0.335, 6.017, 21.725], [5.583, 9.518, 21.727], [9.558, 0.623, 19.273], [0.38, 4.265, 23.68], [8.109, 2.515, 21.922], [8.111, 6.016, 21.92], [5.494, 2.248, 19.62], [7.361, 9.557, 18.194], [9.56, 0.45, 16.387], [3.857, 2.898, 18.661], [5.529, 6.226, 19.63], [6.452, 4.25, 20.014], [9.567, 7.983, 19.347], [8.439, 4.266, 23.733], [10.481, 6.12, 19.646], [5.58, 2.516, 21.727], [3.191, 7.766, 23.735], [5.19, 1.828, 14.345], [6.859, 5.976, 18.105], [0.33, 2.514, 21.723], [9.584, 2.514, 23.31], [3.188, 4.266, 23.738], [4.3, 7.917, 19.856], [5.63, 4.264, 23.683], [9.587, 9.514, 23.314], [6.781, 0.723, 20.089], [9.584, 6.014, 23.311], [0.383, 0.766, 23.683], [7.991, 4.261, 18.478], [1.748, 4.266, 22.21], [2.861, 9.516, 21.923], [2.884, 1.01, 17.904], [5.583, 6.015, 21.726], [4.323, 0.471, 19.388], [6.952, 7.98, 16.118], [1.82, 0.86, 16.137], [8.441, 0.767, 23.738], [4.335, 9.516, 23.312], [6.998, 0.766, 22.212], [1.422, 4.27, 19.997], [0.372, 9.57, 19.674], [8.146, 7.64, 17.683], [1.81, 9.632, 18.203], [2.858, 2.516, 21.925], [2.862, 6.014, 21.924], [8.121, 0.894, 17.794], [5.631, 0.767, 23.685], [1.747, 0.765, 22.208], [2.869, 7.713, 18.298], [1.952, 4.455, 16.273], [8.11, 9.516, 21.93], [1.749, 7.765, 22.209], [1.461, 0.877, 20.109], [8.44, 7.763, 23.737], [0.382, 7.767, 23.682], [6.997, 4.265, 22.209], [2.091, 7.756, 16.425], [8.66, 0.318, 14.486], [0.088, 2.488, 19.607], [1.398, 2.508, 18.055], [3.304, 5.992, 14.134], [2.54, 4.353, 18.19], [0.486, 6.156, 16.184], [4.603, 7.076, 15.247], [1.324, 2.835, 12.547], [8.822, 4.221, 13.796], [10.097, 1.727, 11.99], [6.847, 2.509, 18.122], [6.894, 3.906, 14.283], [0.805, 9.454, 15.996], [9.348, 2.774, 17.806], [6.839, 7.737, 20.061], [1.359, 6.144, 18.188], [9.809, 7.882, 16.553], [0.417, 7.786, 12.686], [0.39, 2.59, 16.065], [1.089, 6.59, 14.336], [10.004, 9.399, 14.17], [9.627, 2.04, 14.18], [2.872, 7.416, 12.556]]}, "structure_after_r2SCAN": {"cell_angstrom": [10.5, 10.5, 29.0], "elements": "Si O Si O O Si Si O Si O O O O Si O Si O O O O Si O Si O O Si Si Si O O O O Si O O Si O O O Si O O O Si O Si O O O O O O O Si Si O O O O O O O Si Si Si O Si O O Si O O O Hf O O O Hf Hf O Hf O O O O O O O O O O Hf O O O Hf O O O Hf O O O O O Hf O O O Hf O Hf O Hf Hf O Hf O O O O O Hf Hf O Hf Hf O O O Hf O Hf Hf O O Hf O O O Hf O Hf Hf O Lu Zr Zr O O Lu Lu O O Lu O O O O Lu Lu O O O O", "tags": "000011000110111111111010000111101010110101001101010011001110000000001100122111212212122122211111112122112221221221221211122211112212211221222111111111111111111111111", "positions_angstrom": [[4.75, 7.036, 8.609], [2.42, 5.132, 5.863], [0.911, 1.338, 6.128], [9.968, 1.146, 5.359], [8.01, 0.746, 12.426], [7.996, 6.354, 8.963], [4.015, 5.354, 6.24], [6.361, 6.863, 8.819], [9.177, 10.267, 5.792], [0.466, 10.007, 11.717], [5.578, 0.138, 11.699], [8.077, 5.046, 7.961], [9.762, 5.931, 12.295], [4.197, 0.42, 10.898], [7.99, 5.596, 10.424], [0.815, 10.492, 10.228], [1.481, 1.497, 10.355], [5.364, 9.785, 14.916], [4.503, 0.71, 9.328], [1.24, 9.468, 9.095], [1.543, 4.777, 9.287], [4.184, 5.686, 7.849], [2.994, 7.998, 11.061], [8.884, 2.545, 8.073], [4.571, 6.675, 5.452], [6.017, 2.934, 6.216], [1.333, 4.062, 6.456], [6.734, 1.274, 11.501], [1.414, 7.668, 10.596], [5.035, 8.639, 17.336], [3.227, 9.629, 11.05], [9.097, 10.41, 7.432], [9.372, 5.003, 10.988], [2.568, 8.235, 5.472], [3.633, 1.796, 11.567], [8.727, 3.839, 7.1], [7.159, 0.88, 15.789], [6.953, 1.306, 9.858], [7.56, 3.459, 6.011], [5.642, 8.392, 15.766], [10.188, 4.301, 6.463], [6.245, 2.721, 12.05], [1.618, 2.688, 5.622], [0.97, 7.788, 8.824], [1.675, 6.294, 8.705], [5.527, 0.837, 15.398], [4.386, 8.223, 7.548], [9.065, 3.548, 11.688], [6.209, 0.022, 7.467], [9.787, 0.66, 9.849], [0.701, 8.116, 7.29], [10.209, 9.089, 5.271], [0.036, 4.695, 9.907], [2.296, 2.649, 11.267], [6.171, 10.5, 5.837], [0.667, 1.459, 7.727], [9.375, 7.274, 9.023], [2.483, 4.05, 10.433], [4.04, 7.323, 10.036], [5.818, 1.536, 5.376], [7.659, 10.104, 5.262], [1.819, 3.884, 7.978], [4.148, 8.184, 5.926], [5.887, 1.155, 8.577], [1.2, 8.951, 5.986], [4.926, 4.071, 5.823], [9.696, 1.158, 8.318], [5.078, 9.391, 5.336], [4.493, 4.398, 13.453], [5.7, 3.342, 13.498], [1.77, 10.483, 5.997], [5.759, 2.565, 7.786], [4.131, 5.93, 18.272], [4.543, 2.649, 23.081], [0.542, 9.652, 21.493], [9.508, 4.368, 19.772], [10.209, 4.5, 15.401], [5.84, 9.554, 19.261], [7.209, 7.899, 21.978], [1.722, 7.878, 19.874], [4.545, 6.147, 23.08], [3.4, 0.899, 23.503], [4.626, 1.074, 16.694], [5.842, 7.897, 23.451], [9.528, 5.86, 17.711], [0.545, 6.151, 21.493], [5.793, 9.651, 21.495], [9.772, 0.749, 19.119], [0.59, 4.398, 23.448], [8.319, 2.649, 21.69], [8.321, 6.149, 21.688], [5.635, 2.372, 19.397], [7.573, 9.648, 18.046], [9.656, 0.505, 16.265], [4.003, 3.009, 18.46], [5.737, 6.357, 19.405], [6.657, 4.395, 19.809], [9.748, 8.067, 19.223], [8.649, 4.399, 23.501], [10.684, 6.216, 19.442], [5.79, 2.65, 21.494], [3.401, 7.9, 23.502], [5.256, 1.948, 14.29], [7.058, 6.107, 17.876], [0.54, 2.648, 21.49], [9.794, 2.648, 23.078], [3.398, 4.4, 23.506], [4.495, 8.044, 19.668], [5.84, 4.398, 23.45], [9.797, 9.648, 23.081], [6.996, 0.878, 19.83], [9.794, 6.148, 23.078], [0.593, 0.9, 23.45], [8.161, 4.378, 18.277], [1.958, 4.399, 21.977], [3.071, 9.65, 21.691], [2.96, 1.107, 17.77], [5.793, 6.148, 21.493], [4.506, 0.593, 19.225], [7.269, 8.196, 15.881], [1.915, 0.879, 16.0], [8.651, 0.901, 23.505], [4.545, 9.649, 23.08], [7.208, 0.899, 21.98], [1.63, 4.392, 19.776], [0.534, 9.658, 19.443], [8.347, 7.775, 17.526], [1.987, 9.689, 18.012], [3.068, 2.65, 21.692], [3.072, 6.148, 21.691], [8.242, 1.016, 17.701], [5.841, 0.901, 23.452], [1.957, 0.898, 21.976], [3.079, 7.817, 18.092], [2.397, 4.908, 15.974], [8.32, 9.649, 21.697], [1.959, 7.899, 21.977], [1.699, 1.03, 19.829], [8.65, 7.896, 23.504], [0.592, 7.9, 23.449], [7.207, 4.399, 21.977], [2.423, 7.841, 16.209], [8.631, 0.299, 14.408], [0.296, 2.638, 19.373], [1.549, 2.719, 17.755], [3.443, 6.09, 14.197], [2.766, 4.495, 17.896], [0.638, 6.203, 16.04], [4.962, 7.135, 15.088], [1.316, 2.828, 12.524], [8.946, 4.273, 13.722], [10.094, 1.717, 11.934], [6.971, 2.666, 17.914], [7.015, 3.959, 14.235], [0.998, 9.412, 15.7], [9.48, 2.846, 17.658], [7.042, 7.86, 19.844], [1.558, 6.259, 17.999], [10.073, 8.028, 16.531], [0.331, 7.865, 12.533], [0.379, 2.42, 15.864], [1.008, 6.963, 14.295], [9.982, 9.428, 14.052], [9.605, 2.031, 14.089], [2.926, 7.443, 12.555]]}, "run_times": ["melt and quench of 2 cells with the learned potential PET-MAD, 64 runs (165 atoms): 2,137 to 4,841 s each on 4 vCPUs (AMD EPYC, Intel Xeon).", "r²SCAN relaxation, 127 runs (165 atoms): 140 to 736 s each on 16 vCPUs (AMD EPYC, Intel Xeon).", "HSE06 single point, 4 runs (165 atoms): 404 to 910 s each on 16 vCPUs (AMD EPYC, Intel Xeon)."]}